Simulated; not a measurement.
{"formula": "Mg5InGa", "space_group": "C2/c", "property": "Bader charges", "method": {"name": "r²SCAN, with Bader's analysis of the density", "program": "our DFT code", "known_error": "In our tests on over 100 crystals, our DFT code's and VASP's mean charges of an element differed by 0.01 e in the median, and by about 0.3 e at most, in perchlorates, where our DFT code's match a calculation with all the electrons."}, "notes": ["A Bader charge is not an oxidation state: in a salt it's usually smaller, and in an alloy it also counts how the atoms share the space.", "Our own script averages the atoms' charges, and gives any maximum of the density on a bond between two like atoms of a non-metal or metalloid to those atoms.", "Electrons between the atoms, as in an electride, count as an atom's unless the density has a maximum there."], "structure": {"cell": {"a": 7.81, "b": 8.174, "c": 10.099, "beta": 107.5}, "sites": [["Mg", "4e", 0, 0.1572, 0.25], ["Mg", "8f", 0.1118, 0.3545, 0.5326], ["Mg", "8f", 0.2008, 0.1954, 0.8367], ["In", "4a", 0, 0, 0], ["Ga", "4e", 0, 0.4985, 0.25]], "relaxed_in": "r²SCAN", "starting_structure": "a calculated one from the Alexandria database"}, "values": {"mean_charges_e": {"Mg": 1.22, "In": -2.99, "Ga": -3.11}, "mean_basin_volumes_Å3": {"Mg": 10.2, "In": 53.4, "Ga": 49.1}}, "ground_state": {"method": "r²SCAN", "program": "our DFT code", "energy_above_hull_meV_per_atom": 93, "magnetic_order": "none"}, "run_times": {"this_property": ["Our DFT code, r²SCAN single point with Bader charges (14 atoms, 300 k-points): 32 s on 16 vCPUs (Intel Xeon)."]}}